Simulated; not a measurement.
{"formula": "Tl3MnIn3Br8", "space_group": "R-3m", "property": "refractive index and optical absorption", "method": {"name": "r²SCAN+U+rVV10 by independent particles, moved to HSE06's gap, without excitons, local fields, phonons or spin–orbit coupling", "program": "dft", "known_error": "We have no test on magnets, and in our tests on 54 other crystals with direct gaps over 1.2 eV, it missed the refractive index measured below the gap by 3% on average."}, "notes": ["In a magnet one shift for all transitions is crude, and those within an ion's own shell, which colour many such crystals, are missing. Its magnetic order, with its orbitals, has less symmetry than the given structure, and so adds to any difference between polarisations. Domains, or warmth, would average that part out.", "Spin–orbit coupling, which is left out, narrows the band gap by an estimated 0.13 eV, and may move the onsets by as much.", "The onsets share the error of HSE06's gap. In our tests on 44 magnetic insulators of 3d metals, HSE06 missed the measured gap, mostly an edge of absorption, by 0.7 eV on average, and was usually too wide.", "The remaining notes are on the crystal's structure and ground state.", "In our tests on five chlorides and bromides, the gap in r²SCAN with a U was up to 1.5 eV too narrow.", "With spin–orbit coupling a gap in r²SCAN+U+rVV10 is usually too narrow, so it needn't be nearer the real one than the gap without.", "r²SCAN+U+rVV10 can choose the wrong magnetic order, or give one to a crystal that really has none."], "caution": "The crystal's structure or ground state is in some doubt; see the notes after the results.", "values": {"refractive_index_at_long_wavelengths": 2.17, "electronic_permittivity": 4.7, "refractive_index_at_589_nm": 2.33, "refractive_index_at_589_nm_by_polarisation": {"across c": 2.34, "along c": 2.33}, "birefringence_at_long_wavelengths": 0.006, "birefringence_at_589_nm": 0.01, "abbe_number": null, "onset_of_direct_absorption_at_1_per_μm_eV": 2.47, "onset_above_band_gap_eV": 0.11, "onset_of_direct_absorption_at_10_per_μm_eV": 3.21, "direct_absorption_at_589_nm_per_μm": 0, "efficiency_of_an_ideal_solar_cell_0.5_μm_thick_by_direct_absorption_percent": 12.1}, "structure": {"cell": {"a": 9.193, "c": 22.561}, "sites": [["Tl", "9d", 0.5, 0, 0.5], ["Mn", "3a", 0, 0, 0], ["In", "9e", 0.5, 0, 0], ["Br", "6c", 0, 0, 0.251], ["Br", "18h", 0.1405, 0.8595, 0.0696]], "relaxed_in": "r²SCAN+U+rVV10 (U = 1.7 eV on Mn)", "starting_structure": "a calculated one from the Alexandria database"}, "ground_state": {"method": "r²SCAN+U+rVV10", "program": "dft", "energy_above_hull_meV_per_atom": 72, "magnetic_order": "antiferromagnetic"}, "notes_on_the_results": {"notes": ["Every transition is moved up by 0.41 eV, which makes the least direct gap 2.36 eV, as in HSE06. That is also its band gap.", "The transition across r²SCAN+U+rVV10's least direct gap is allowed: its Kane energy 2|p|²/m is 2.21 eV, as a mean over polarisations. That is summed over the 3 transitions within about 0.03 eV of the lowest.", "The polarisations' onsets lie close together: their spread, from where one reaches 1 per μm to where all do, is 0.03 eV.", "Up to 9 eV, the mean ε₂, smoothed by 0.1 eV, has a peak of 8.7 at 5.2 eV.", "The mean index rises by 0.1702 from 656 to 486 nm, for an Abbe number of 7.8, which doesn't count, since the crystal absorbs at or near those wavelengths.", "Sunlight (AM1.5G) offers 8.1 mA/cm² above the band gap of 2.36 eV, of which a film 500 nm thick on a mirror, with no reflection at its front, absorbs 6.4. With only the radiative loss of a perfect absorber with that gap, a film's efficiency would be 12.1%.", "The remaining notes are on the crystal's structure and ground state.", "The spins lie 9.2 Å or more apart and hardly couple, so they would be paramagnetic at all but the lowest temperatures.", "The ground state's band edges weren't searched for again with spin–orbit coupling, so its gap with that may be too wide."]}, "run_times": {"this_property": ["HSE06 single point with band energies (30 atoms, 4 k-points, bands at 4 k-points, spin-polarised): 1.8 min on 32 vCPUs (Intel Xeon).", "PBEsol+U single point (30 atoms, 4 k-points, spin-polarised): 22 s on 4 vCPUs (Intel Xeon).", "HSE06 single point (30 atoms, 4 k-points, spin-polarised): 48 s on 32 vCPUs (Intel Xeon).", "r²SCAN+U+rVV10 single point with independent-particle optics (30 atoms, 32 k-points, 344 bands, k·p interpolation between the k-points, spin-polarised): 7.5 min on 16 vCPUs (Intel Xeon).", "r²SCAN+U+rVV10 single point with independent-particle optics (30 atoms, 32 k-points, 1 k-point for the optics, 72 empty bands, spin-polarised): 3.3 min on 16 vCPUs (Intel Xeon).", "Together these used 4.3 vCPU-hours."]}}